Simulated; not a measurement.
{"formula": "Be2C", "space_group": "Fm-3m", "property": "the elastic constants, and the bulk, shear and Young's moduli", "method": {"name": "small strains, starting from the crystal as relaxed in r²SCAN+rVV10", "program": "our DFT code", "run_in": "r²SCAN+rVV10", "as_run": ["Our DFT code strained the relaxed crystal, in r²SCAN+rVV10."], "in_general": "The cell is strained slightly along each independent direction, its atoms are relaxed, and the elastic constants are read from the stresses, in the ground state's own method and magnetic order. The moduli are Hill's means for a dense polycrystal at 0 K. They say how a perfect crystal gives at first, and nothing of when it yields or breaks. Our DFT code, VASP or ABINIT gives the forces and stresses, and our own scripts fit the constants to them. Outside our DFT code they also relax the atoms, and they correct VASP's stress for its cutoff."}, "notes": ["Our DFT code strained the relaxed crystal, in r²SCAN+rVV10."], "values": {"bulk_modulus_in_GPa": 208, "shear_modulus_in_GPa": 244, "Young's_modulus_in_GPa": 526}, "structure": {"cell": {"a": 4.318}, "sites": [["Be", "8c", 0.25, 0.25, 0.25], ["C", "4a", 0, 0, 0]], "relaxed_in": "r²SCAN+rVV10", "starting_structure": "a measured one from the Crystallography Open Database"}, "notes_on_the_results": {"notes": ["Elastic constants in GPa (atoms relaxed under strains of about 1%): C₁₁ = 607, C₁₂ = 8.3, C₄₄ = 213.", "A polycrystal, by Hill's mean: bulk modulus 208 GPa, shear modulus 244 GPa, Young's modulus 526 GPa, Poisson's ratio 0.08."]}, "run_times": {"this_calculation": ["Our DFT code, r²SCAN+rVV10 relaxation in a fixed cell for the elastic constants, 2 runs (3 atoms, 10×10×10 k-mesh, 3 steps): 3 to 4 s each on 4 vCPUs (AMD EPYC)."]}}